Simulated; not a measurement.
{"formula": "Ca2Ni4GeSb3", "space_group": "P-4m2", "property": "electric field gradients and quadrupole couplings", "method": {"name": "r²SCAN", "program": "our DFT code", "known_error": "In our tests on 74 crystals, 83 quadrupole couplings of various elements lay typically 10% from the measured ones, and within 25% four times in five, though small ones can be far off."}, "notes": ["The gradients are for atoms at rest. Vzz is the tensor's principal value of largest size. A coupling is the size of eQVzz/h, for the isotope's tabulated quadrupole moment Q (Stone, IAEA, INDC(NDS)-0833, 2021). A site's number counts its element's sites in the structure's order.", "Spin–orbit coupling is left out, which can move the gradients at and beside Sb. In our tests it moved some heavy elements' by next to nothing, and Bi's in Bi₂Se₃ by over half."], "caution": "Some of these results are doubtful; see the notes after them.", "values": {"sites": {"Ca": {"Vzz_1e21_V_per_m2": 0.61, "asymmetry": 0.46, "isotope": "43Ca", "quadrupole_coupling_size_MHz": 0.607, "highest_NQR_line_MHz": 0.127}, "Ni1": {"Vzz_1e21_V_per_m2": 0.42, "asymmetry": 0.0, "isotope": "61Ni", "quadrupole_coupling_size_MHz": 1.64, "highest_NQR_line_MHz": 0.821}, "Ni2": {"Vzz_1e21_V_per_m2": null}, "Ni3": {"Vzz_1e21_V_per_m2": -2.11, "asymmetry": 0.43, "isotope": "61Ni", "quadrupole_coupling_size_MHz": 8.25, "highest_NQR_line_MHz": 4.25}, "Ge": {"Vzz_1e21_V_per_m2": -9.92, "asymmetry": 0.0, "isotope": "73Ge", "quadrupole_coupling_size_MHz": 47.0, "highest_NQR_line_MHz": 7.83}, "Sb1": {"Vzz_1e21_V_per_m2": -16.5, "asymmetry": 0.0, "Vzz_axis": "along c", "isotope": "121Sb", "quadrupole_coupling_size_MHz": 216, "highest_NQR_line_MHz": 64.9}, "Sb2": {"Vzz_1e21_V_per_m2": -0.87, "asymmetry": 0.81, "Vzz_axis": "at right angles to c", "isotope": "121Sb", "quadrupole_coupling_size_MHz": 11.5, "highest_NQR_line_MHz": 3.13}}}, "structure": {"cell": {"a": 4.296, "c": 10.141}, "sites": [["Ca", "2g", 0, 0.5, 0.2496], ["Ni", "1a", 0, 0, 0], ["Ni", "1b", 0.5, 0.5, 0], ["Ni", "2g", 0, 0.5, 0.621], ["Ge", "1c", 0.5, 0.5, 0.5], ["Sb", "1d", 0, 0, 0.5], ["Sb", "2g", 0, 0.5, 0.8677]], "relaxed_in": "r²SCAN", "starting_structure": "a calculated one from the Alexandria database"}, "ground_state": {"method": "r²SCAN", "program": "our DFT code", "energy_above_hull_meV_per_atom": 43, "magnetic_order": "none"}, "notes_on_the_results": {"notes": ["In 10²¹ V/m², Vzz comes out as +0.19 (asymmetry 0.00) at Ni2. That isn't given as a value, since it changes much with the k-points.", "At Sb2, a coarser mesh of k-points changes the gradient by 12%.", "By Löwdin's projections, Sb1's p orbital along the axis of Vzz holds 1.35 electrons, and the two across it 1.10 each on average; Sb2's p orbital along the axis of Vzz holds 1.31 electrons, and the two across it 1.28 each on average. These counts move charge from anions to cations, so they compare only between sites with like neighbours, and to about 0.03 electron. In our tests such counts followed large changes of a gradient, but not always those of about 10%.", "The gradient at Ni1 and Ni3 is less sure than the known error says. In our repeats of gradients over 0.3 × 10²¹ V/m² that passed our other checks, our DFT code's and VASP's sizes differed by over a quarter at 17 of 48 sites of Ni and 12 of 44 of Ir, against 4% of all others.", "At Ca, Ni1, Ni3 and Ge, a coarser mesh of k-points may change the gradient by up to a quarter, or by 0.04 × 10²¹ V/m² where it is small.", "Where the asymmetry is near 1, Vzz's sign and axis say little."]}, "run_times": {"this_property": ["Our DFT code, r²SCAN single point with electric field gradients (10 atoms, 2,250 k-points): 41 s on 16 vCPUs (AMD EPYC).", "Our DFT code, r²SCAN single point with electric field gradients (10 atoms, 968 k-points): 73 s on 4 vCPUs (AMD EPYC).", "Our DFT code, r²SCAN single point (10 atoms, 486 k-points): 55 s on 4 vCPUs (AMD EPYC).", "Together these used 19 vCPU-minutes."]}}